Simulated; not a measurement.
{"guest": "H", "face": "Mo(100)", "about": "H on the face and between the atoms under it. That bears on whether it gathers at the face of a growing film of Mo, or is buried in it.", "coverage": "1 H atom in the cell, or 1.3 on each nm²", "method": "Plane-wave PAW DFT in VASP 6.6.1, with its usual datasets at 450 eV. rev-vdW-DF2 made the structures, from the proposals of the learned potential PET-MAD. RPBE, BEEF-vdW and r²SCAN+rVV10 are single points on those, with all lengths scaled to each one's own lattice. The face is an ideal one, in a small cell with no other defect, and energies are electronic unless they say otherwise. The slab is Mo56, 9.3 Å thick with its lowest 16 atoms held, in a cell of 0.79 nm² by 22.9 Å. Its k-mesh is 3×3 for structures and 4×4 shifted for energies, which are extrapolated from a Gaussian smearing of 0.2 eV, and have a dipole correction. The slab's runs have no spin, and each state was tested for a magnet from one start in rev-vdW-DF2. Against rev-vdW-DF2's, lengths are +0.9% in RPBE, +0.6% in BEEF-vdW, +0.0% in r²SCAN+rVV10. A depth is measured from the surface that a ball of radius 4 Å traces as it rolls over the film's nuclei. An atom is on the face where that is negative, shallow down to 2.15 Å, and deep from there to 4.3 Å.", "search": "PET-MAD relaxed 224 starts of the atom, on the face and under it, and found 22 minima that leave the other atoms on their sites. DFT relaxed the lowest few of each zone, and also started in up to three shallow holes where PET-MAD has no minimum. A zone's state is the lowest that ended there. Any structure in which whole planes of the film had slid was set aside, even if lower, since these values are for the unfaulted film. PET-MAD then tried 96 bands between near minima, and 48 pushes of the atom. A top is the highest saddle that DFT converged on the lowest route that was found between two states, and was followed down on both sides. A route may begin at any site on the face whose depth is less than −0.8 Å, since moves along the face are taken to be easier. A lower state or route may exist, and a hop this near the face needn't have the bulk's barrier.", "known_errors": ["Our check against measurements, mostly quoted ones, had only lone atoms in pure metals, with no halogen and only two on a lattice site. It added the interstitials' zero-point energies. For the deepest H's energy against the enthalpy of solution in the bulk, in 14 cases (H), rev-vdW-DF2 was off by a mean 0.11 eV (24% of their mean size), and by 21% in the changes between them, which met our mark. The first figure is 42% in RPBE, 52% in BEEF-vdW and 23% in r²SCAN+rVV10. For the face's state against the deepest, beside the enthalpy of segregation, in 15 cases (C, S, Si and H), rev-vdW-DF2 was off by a mean 0.29 eV (23% of their mean size), and by 56% in the changes between them, which missed our mark. The first figure is 25% in RPBE, 25% in BEEF-vdW and 30% in r²SCAN+rVV10. Those on a lattice site were off by 0.70 eV (50%) and 0.75 eV (79%), against measurements that we had marked beforehand as weak.", "For the barriers against measured ones, most of which are of diffusion in the bulk and were set beside the inner hop's, in 15 cases (C, H, N and O), rev-vdW-DF2 was off by a mean 0.24 eV (18% of their mean size), and by 34% in the changes between them, which missed our mark. The first figure is 17% in RPBE, 19% in BEEF-vdW and 19% in r²SCAN+rVV10.", "In random samples, the differences between a case's states and tops moved by a mean 0.01 eV (1% of their mean size) and at most 0.10 eV, in 174 cases, with two more k-points each way in rev-vdW-DF2. Lone atoms' formation energies then moved by a mean 0.01 eV (1% of their mean size) and at most 0.14 eV, in 171 cases. The Bader charges' grid wasn't tested.", "Our DFT code, a second code with its own datasets, differed on the energies between states and tops by a mean 0.02 eV (1% of their mean size) and at most 0.14 eV, in 122 cases, and in r²SCAN+rVV10 by a mean 0.02 eV (1% of their mean size) and at most 0.15 eV, in 122 cases. It didn't repeat the formation energies.", "On lattice sites, a larger slab moved those differences in rev-vdW-DF2 by a mean 0.11 eV (13% of their mean size) and at most 0.53 eV, in 18 cases, and the formation energies by a mean 0.09 eV (5% of their mean size) and at most 0.59 eV, in 20 cases.", "Between the atoms, a larger slab moved those differences in rev-vdW-DF2 by a mean 0.08 eV (4% of their mean size) and at most 0.37 eV, in 9 cases, and the formation energies by a mean 0.05 eV (4% of their mean size) and at most 0.20 eV, in 9 cases.", "With three times the starts, on the same potential, 1 of 119 states and 1 of 15 tops were new or over 0.05 eV lower."], "states": {"on the face": {"formation_energy_eV": {"from": "½ H2, in the gas", "rev-vdW-DF2": -0.73, "RPBE": -0.63, "BEEF-vdW": -0.61, "r²SCAN+rVV10": -0.84, "range": "0.23 eV, 33% of their mean size", "signs": "agree"}, "in_rev-vdW-DF2": {"depth_Å": -1.61, "height_over_the_clean_face's_outermost_atoms_Å": 1.44, "nearest_neighbours_Å": {"Mo": [1.92, 1.92]}, "bader_charge_e": -0.43, "largest_move_of_a_film_atom_Å": 0.41, "strain_energy_of_the_film_without_its_guests_on_the_structures_mesh_eV": 0.07, "wavenumbers_cm-1": "364 1044 1227", "it_and_its_neighbours_Å": "H 0.00 0.00 1.44; Mo 1.01 -0.87 0.06; Mo -1.01 0.87 0.06"}}, "shallow": {"formation_energy_eV": {"from": "½ H2, in the gas", "rev-vdW-DF2": 0.49, "RPBE": 0.6, "BEEF-vdW": 0.65, "r²SCAN+rVV10": 0.43, "range": "0.22 eV, 41% of their mean size", "signs": "agree"}, "energy_over_that_on_the_face_eV": {"rev-vdW-DF2": 1.22, "RPBE": 1.23, "BEEF-vdW": 1.25, "r²SCAN+rVV10": 1.27, "range": "0.05 eV, 4% of their mean size", "signs": "agree"}, "in_rev-vdW-DF2": {"depth_Å": 0.81, "height_over_the_clean_face's_outermost_atoms_Å": -1.22, "nearest_neighbours_Å": {"Mo": [1.78, 1.84, 1.87, 1.98]}, "bader_charge_e": -0.48, "largest_move_of_a_film_atom_Å": 0.28, "strain_energy_of_the_film_without_its_guests_on_the_structures_mesh_eV": 0.28, "wavenumbers_cm-1": "735 1356 1646", "it_and_its_neighbours_Å": "H 0.00 0.00 -1.22; Mo 0.98 0.58 0.15; Mo -1.75 0.52 -1.42; Mo 0.54 -1.78 -1.41; Mo 0.56 0.51 -3.04"}}, "deep": {"formation_energy_eV": {"from": "½ H2, in the gas", "rev-vdW-DF2": 0.47, "RPBE": 0.59, "BEEF-vdW": 0.63, "r²SCAN+rVV10": 0.42, "range": "0.21 eV, 40% of their mean size", "signs": "agree"}, "energy_over_that_on_the_face_eV": {"rev-vdW-DF2": 1.2, "RPBE": 1.21, "BEEF-vdW": 1.24, "r²SCAN+rVV10": 1.26, "range": "0.06 eV, 5% of their mean size", "signs": "agree"}, "in_rev-vdW-DF2": {"depth_Å": 4.17, "height_over_the_clean_face's_outermost_atoms_Å": -4.58, "nearest_neighbours_Å": {"Mo": [1.83, 1.83, 1.85, 1.85]}, "bader_charge_e": -0.48, "largest_move_of_a_film_atom_Å": 0.12, "strain_energy_of_the_film_without_its_guests_on_the_structures_mesh_eV": 0.22, "wavenumbers_cm-1": "1015 1412 1594", "it_and_its_neighbours_Å": "H 0.00 0.00 -4.58; Mo 0.53 0.54 -2.92; Mo 0.53 0.54 -6.26; Mo 0.53 -1.77 -4.58; Mo -1.78 0.53 -4.59"}}}, "barriers": {"rates": "By transition-state theory for one atom, at kT/h over the highest in free energy of the top and the two states, with no tunnelling or count of equivalent paths. Only that atom vibrates, harmonically and as in rev-vdW-DF2, with modes under 50 cm⁻¹ raised to that. At a top it has the two modes across its own motion.", "°C": [200, 300, 400], "from the face to the shallow state": {"route": "PET-MAD's route has 2 saddles. In DFT the first out of the shallow state leads only to a copy of it, so the route is counted from that copy. DFT tried the tops of 3 routes.", "inward": {"barrier_eV": {"rev-vdW-DF2": 1.23, "RPBE": 1.24, "BEEF-vdW": 1.26, "r²SCAN+rVV10": 1.28, "range": "0.05 eV, 4% of their mean size"}, "rev-vdW-DF2_zero_point_change_to_the_top_eV": 0.04, "rev-vdW-DF2_prefactor_at_300_°C_per_s": "6.6e+12", "log10_rate_constant_per_s": {"rev-vdW-DF2": [-0.9, 1.6, 3.3], "RPBE": [-1.0, 1.5, 3.2], "BEEF-vdW": [-1.2, 1.3, 3.0], "r²SCAN+rVV10": [-1.4, 1.1, 2.9], "range": [0.5, 0.5, 0.4]}}, "outward": {"barrier_eV": {"rev-vdW-DF2": 0.01, "RPBE": 0.01, "BEEF-vdW": 0.01, "r²SCAN+rVV10": 0.01, "range": "0.00 eV, of values near zero"}, "rev-vdW-DF2_zero_point_change_to_the_top_eV": -0.03, "rev-vdW-DF2_prefactor_at_300_°C_per_s": "9.9e+12", "log10_rate_constant_per_s": {"rev-vdW-DF2": [13.0, 13.1, 13.1], "RPBE": [13.0, 13.1, 13.1], "BEEF-vdW": [13.0, 13.1, 13.1], "r²SCAN+rVV10": [13.0, 13.1, 13.1], "range": [0.0, 0.0, 0.0]}}, "top_in_rev-vdW-DF2": {"depth_Å": 0.61, "height_over_the_clean_face's_outermost_atoms_Å": -1.04, "nearest_neighbours_Å": {"Mo": [1.77, 1.81, 1.84, 2.16]}, "bader_charge_e": -0.48, "largest_move_of_a_film_atom_Å": 0.51, "strain_energy_of_the_film_without_its_guests_on_the_structures_mesh_eV": 0.32, "wavenumbers_cm-1": "1450 1757", "it_and_its_neighbours_Å": "H 0.00 0.00 -1.04; Mo 0.69 1.10 0.16; Mo 0.62 -1.66 -1.42; Mo -1.69 0.64 -1.41; Mo 0.60 0.64 -3.02"}, "minima_on_its_two_sides_in_rev-vdW-DF2": {"outer": {"is": "on the face", "depth_Å": -0.36, "eV_against_the_top_on_the_structures_mesh": -0.58}, "inner": {"is": "shallow", "depth_Å": 0.8, "eV_against_the_top_on_the_structures_mesh": -0.01}}}, "from the shallow state to the deep state": {"route": "PET-MAD's route has 7 saddles, of which DFT tried the highest 4. DFT tried the tops of 2 routes.", "inward": {"barrier_eV": {"rev-vdW-DF2": 0.36, "RPBE": 0.35, "BEEF-vdW": 0.34, "r²SCAN+rVV10": 0.39, "range": "0.05 eV, 14% of their mean size"}, "rev-vdW-DF2_zero_point_change_to_the_top_eV": -0.03, "rev-vdW-DF2_prefactor_at_300_°C_per_s": "1.0e+13", "log10_rate_constant_per_s": {"rev-vdW-DF2": [9.3, 10.0, 10.5], "RPBE": [9.5, 10.2, 10.6], "BEEF-vdW": [9.5, 10.2, 10.6], "r²SCAN+rVV10": [9.1, 9.8, 10.3], "range": [0.4, 0.4, 0.3]}}, "outward": {"barrier_eV": {"rev-vdW-DF2": 0.38, "RPBE": 0.36, "BEEF-vdW": 0.36, "r²SCAN+rVV10": 0.4, "range": "0.04 eV, 11% of their mean size"}, "rev-vdW-DF2_zero_point_change_to_the_top_eV": -0.04, "rev-vdW-DF2_prefactor_at_300_°C_per_s": "1.1e+13", "log10_rate_constant_per_s": {"rev-vdW-DF2": [9.4, 10.1, 10.6], "RPBE": [9.6, 10.2, 10.7], "BEEF-vdW": [9.6, 10.3, 10.7], "r²SCAN+rVV10": [9.2, 9.9, 10.4], "range": [0.4, 0.4, 0.3]}}, "top_in_rev-vdW-DF2": {"depth_Å": 1.3, "height_over_the_clean_face's_outermost_atoms_Å": -1.77, "nearest_neighbours_Å": {"Mo": [1.77, 1.78, 1.83]}, "bader_charge_e": -0.47, "largest_move_of_a_film_atom_Å": 0.35, "strain_energy_of_the_film_without_its_guests_on_the_structures_mesh_eV": 0.33, "wavenumbers_cm-1": "1278 2054", "it_and_its_neighbours_Å": "H 0.00 0.00 -1.77; Mo -0.97 1.43 -1.38; Mo 1.46 -0.94 -1.38; Mo -0.92 -0.92 -3.07"}, "minima_on_its_two_sides_in_rev-vdW-DF2": {"outer": {"is": "shallow", "depth_Å": 0.82, "eV_against_the_top_on_the_structures_mesh": -0.35}, "inner": {"is": "shallow", "depth_Å": 1.82, "eV_against_the_top_on_the_structures_mesh": -0.22}}}}, "run_times": ["rev-vdW-DF2 single points on a crystal at several volumes in VASP (1 atoms): 353 s on 16 vCPUs (AMD EPYC).", "RPBE single points on a crystal at several volumes in VASP (1 atoms): 25 s on 16 vCPUs (AMD EPYC).", "BEEF-vdW single points on a crystal at several volumes in VASP (1 atoms): 420 s on 16 vCPUs (AMD EPYC).", "r²SCAN+rVV10 single points on a crystal at several volumes in VASP (1 atoms): 94 s on 16 vCPUs (AMD EPYC).", "a search with the learned potential PET-MAD, 7 runs (56 to 57 atoms): 16 to 1,813 s each on 16 vCPUs (AMD EPYC).", "rev-vdW-DF2 relaxation of a slab in VASP, with the learned potential PET-MAD choosing the steps, 17 runs (56 to 57 atoms): 965 to 4,408 s each on 16 vCPUs (AMD EPYC, Intel Xeon).", "rev-vdW-DF2 single point on a slab in VASP, with Bader's charges by critic2, 9 runs (56 to 57 atoms): 574 to 1,551 s each on 16 vCPUs (AMD EPYC, Intel Xeon).", "RPBE, BEEF-vdW and r²SCAN+rVV10 single points on a slab in VASP, 7 runs (56 to 57 atoms): 3,561 to 5,280 s each on 16 vCPUs (AMD EPYC, Intel Xeon).", "rev-vdW-DF2 test for spin in VASP (56 atoms): 5,127 s on 16 vCPUs (AMD EPYC).", "rev-vdW-DF2 test for spin, force constants of a guest, and single point without it in VASP, 7 runs (57 atoms): 3,965 to 18,525 s each on 16 vCPUs (AMD EPYC, Intel Xeon).", "rev-vdW-DF2 search for a saddle in VASP, with the learned potential PET-MAD choosing the steps, 8 runs (57 atoms): 2,651 to 5,595 s each on 16 vCPUs (AMD EPYC, Intel Xeon).", "rev-vdW-DF2 relaxations from a saddle's two sides in VASP, with the learned potential PET-MAD choosing the steps, 3 runs (57 atoms): 2,163 to 2,440 s each on 16 vCPUs (AMD EPYC, Intel Xeon).", "rev-vdW-DF2 band between two minima in VASP, with the learned potential PET-MAD choosing the steps (57 atoms): 5,485 s on 32 vCPUs (AMD EPYC).", "rev-vdW-DF2 relaxation of a molecule, and its single points in four functionals, in VASP (2 atoms): 132 s on 16 vCPUs (AMD EPYC)."]}